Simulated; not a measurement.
{"fragment": "cyclo[CCHCHCH(O)CHCH]", "formula": "C6H5O", "face": "Ir(100)", "about": "Part of a network of reactions for the thermal atomic layer deposition of Ir on itself. The slab was cut from the crystal at rev-vdW-DF2's lattice (a = 3.859 Å), and is 7.7 Å thick, with its lowest 60% of atoms held. In rev-vdW-DF2 its surface energy is 22% above that of the lowest face that was tried, (111). In rev-vdW-DF2's tests of this slab with Cl, CO and an adatom, a finer k-mesh than the energies' moved an energy of adsorption by up to 0.009 eV (0.5%), a wider cell (where the site was the same) by 0.02 eV (0.9%), and more held layers by 0.06 eV (3.3%), where the percentages are of those energies' mean size. This face is as it was cut. A real clean Ir(100) takes on a denser, nearly hexagonal top layer, which many adsorbates undo, and which wasn't calculated.", "method": "Plane-wave PAW DFT. rev-vdW-DF2 made the structures and vibrations, from starts that learned potentials proposed, and r²SCAN+rVV10, optB88-vdW and RPBE are single points on those structures. optB88-vdW is close kin to rev-vdW-DF2, so their agreement shows little, and RPBE has no dispersion, so it binds large fragments too weakly. A star marks what is adsorbed. Each fragment is alone in its cell on a clean face, where a film that grows is crowded and rough. Energies are electronic, with no zero-point energy unless they say so. The slab is Ir80, with its lowest 48 atoms held, in a cell of 1.19 nm² by 25 Å, with a dipole correction. Its k-mesh is 2×2 shifted for structures and 3×3 shifted for energies, which are extrapolated from a Gaussian smearing of 0.2 eV. Each energy had a search for lower electronic states. rev-vdW-DF2's also tested for a magnet, and the other methods have spin only where it found one. Free molecules and solids were relaxed in rev-vdW-DF2 too, in cells and meshes of their own, and each method has one cutoff for them and the slab. Atoms count as bonded within 1.22 times the sum of their covalent radii plus 0.1 Å, and hollows of different stacking aren't told apart. Wavenumbers are with the slab held still, so by the reduced mass the stretch of a bond to one of its atoms is too low, by up to about half where that atom is much the lighter.", "search": "The learned potential PET-MAD relaxed 112 starts, which were made by docking it at random sites. It then tried 96 changes to the lowest. Another learned potential relaxed 144 more starts. DFT relaxed 3 of the proposed structures.", "known_errors": ["Against 9 binding energies of H, O and small molecules on Ru, Rh and Ir, derived from measurements, the mean absolute error was 0.33 eV (29% of the mean size) in rev-vdW-DF2, 0.49 (43%) in r²SCAN+rVV10, 0.33 (29%) in optB88-vdW and 0.29 (25%) in RPBE. In rev-vdW-DF2, all of them were too strong. RPBE's error is mostly that of NH₃ and two alkanes, which it binds too weakly or not at all. In rev-vdW-DF2, 7 differences between them of over 0.2 eV (0.61 on average) were 25% off, and 100% had the right sign. So rev-vdW-DF2 missed our pass mark (0.2 eV and 25%, with differences under 50% off and 85% right in sign). Trends between faces are barely tested. No measured case had a halogen, a precursor or a large ligand, or was on Mo or a compound.", "A random 75 early fragments were searched again, about three times as hard and from another seed. In rev-vdW-DF2 that found a state over 0.1 eV lower (3% of a mean formation energy) in 6 of them, by at most 0.8 eV. The larger ones among them had had about 50 to 65 starts on PET-MAD, where later ones have 112."], "first_starts_that_became_something_else_on_PET-MAD": {"cyclo[C(O)CHCHCCHCH]* + H*": 21, "cyclo[CCCHCH(O)CHCH]* + H*": 6, "[C]1[CH][CH][CH]2[O][CH]2[CH]1*": 4, "[C]1[CH][C][CH]2[O][CH]2[CH]1* + H*": 2, "others": 10}, "formation_energy_eV": {"reaction": "H2O(g) + 6 CH4(g) → cyclo[CCHCHCH(O)CHCH]* + 10.5 H2(g)", "rev-vdW-DF2": 5.3, "r²SCAN+rVV10": 5.78, "optB88-vdW": 5.43, "RPBE": 8.0, "range": "2.70 eV, 44% of their mean size (0.48 eV without RPBE)", "signs": "agree"}, "in_rev-vdW-DF2": {"bonded": "O to 2 Ir; C to 1 Ir (×4); C to 2 Ir", "bonds_to_the_slab_Å": {"O1–Ir(s)": [2.11, 2.18], "C4–Ir(s)": [2.1], "C6–Ir(s)": [2.22], "C8–Ir(s)": [2.05, 2.18], "C9–Ir(s)": [2.13], "C11–Ir(s)": [2.18]}, "own_bonds_Å": {"O1–C2": 1.47, "C2–C4": 1.52, "C4–C6": 1.47, "C6–C8": 1.49, "C8–C9": 1.45, "C2–C11": 1.51, "C9–C11": 1.44}, "bader_charge_e": -0.73, "bader_charges_e": {"O1": -0.9, "C2": 0.46, "C4": -0.1, "C6": -0.13, "C8": -0.2, "C9": -0.07, "C11": -0.09}, "work_function_eV": {"clean": 5.81, "with_it": 4.86}, "d_band_centre_of_the_bonded_atoms_when_clean_eV": -2.02, "largest_move_of_a_slab_atom_Å": 0.26, "wavenumbers_cm-1": "174 205 228 332 363 383 434 477 514 520 527 561 653 759 814 843 851 867 903 945 966 976 1086 1116 1180 1230 1240 1286 1313 1327 1358 2880 2914 3037 3042 3069", "poses_and_their_eV_above_it_on_the_structures_mesh": [["O to 2 Ir; C to 1 Ir (×4); C to 2 Ir", 0.0], ["O to 2 Ir; C to 1 Ir (×4); C to 2 Ir", 0.6]], "structure_Å": "O1 0.00 0.00 1.66; C2 0.10 -1.23 2.45; H3 -0.04 -0.89 3.49; C4 -0.97 -2.28 2.14; H5 -1.90 -2.14 2.69; C6 -0.59 -3.66 1.84; H7 -1.22 -4.45 2.29; C8 0.83 -4.00 1.58; C9 1.83 -3.16 2.21; H10 2.83 -3.53 2.48; C11 1.50 -1.76 2.26; H12 2.29 -1.07 2.59; Ir(s) -1.37 0.18 0.07; Ir(s) 1.46 0.21 0.05; Ir(s) -1.35 -2.53 0.09; Ir(s) 1.57 -2.48 0.20; Ir(s) 1.39 -5.32 0.11"}, "run_times": ["a search for a fragment's poses with the learned potential PET-MAD (92 atoms): 576 s on 16 vCPUs (Intel Xeon).", "relaxations with a learned potential, and not DFT (92 atoms): 27 s on one shared H100.", "rev-vdW-DF2 relaxation of a slab, 4 runs (80 to 92 atoms): 58 to 298 s each on 16 vCPUs (AMD EPYC, Intel Xeon).", "rev-vdW-DF2 single point on a slab, with a search for lower electronic states, 3 runs (80 to 92 atoms): 29 to 1,246 s each on 16 vCPUs (AMD EPYC, Intel Xeon).", "r²SCAN+rVV10 single point on a slab, with a search for lower electronic states, 2 runs (80 to 92 atoms): 193 to 452 s each on 16 vCPUs (AMD EPYC, Intel Xeon).", "optB88-vdW single point on a slab, with a search for lower electronic states, 2 runs (80 to 92 atoms): 49 to 74 s each on 16 vCPUs (AMD EPYC).", "RPBE single point on a slab, with a search for lower electronic states, 2 runs (80 to 92 atoms): 56 to 60 s each on 16 vCPUs (AMD EPYC).", "rev-vdW-DF2 force constants of an adsorbate by finite differences in the DFT code, 2 runs (92 atoms): 804 to 877 s each on 16 vCPUs (AMD EPYC)."]}